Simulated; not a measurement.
{"formula": "Sc3Au11", "space_group": "Immm", "property": "optical response and colour of a metal", "method": {"name": "r²SCAN", "program": "dft", "known_error": "In our tests on 21 metals, its reflectance near 633 nm missed the measured one by 4 percentage points in the median, but by 19 to 28 in copper, TiN and AuAl₂, and in an earlier test by 38 in VN."}, "notes": ["The spectrum is that of independent particles, without local fields or spin–orbit coupling. The free electrons' damping isn't calculated, but taken as 0.1 eV. The transitions between bands are smeared by 0.1 eV, and their lifetimes, which would smooth peaks and dips, are left out.", "A reflectance is a flat surface's at normal incidence, and the colour is that of its mirror reflection in daylight. They and ε are means over polarisations. The film is free-standing and has that mean ε, and the sunlight is AM1.5G. The sphere is far smaller than the wavelength, and a value for a range is a mean over photon energy.", "r²SCAN puts the filled d bands of Au too high, so any transitions from them begin too low, in a true metal by some tenths of an eV.", "The lowest plasmon is taken as the first energy at which ε₁ rises through zero with an ε₂ under 2, or under 5 if that zero is sharp. The strongest peak of energy loss can lie far higher. Over 8 eV ε₁ often grazes zero, so the plasmon can be many eV wide, and another zero could have counted. Its energy hasn't been tested against measurement."], "caution": "The crystal's structure or ground state is in some doubt; see the notes after the results.", "structure": {"cell": {"a": 3.54, "b": 11.767, "c": 12.763}, "sites": [["Sc", "2a", 0, 0, 0], ["Sc", "4i", 0, 0, 0.2936], ["Au", "2d", 0.5, 0, 0.5], ["Au", "4h", 0, 0.1841, 0.5], ["Au", "8l", 0, 0.313, 0.1699], ["Au", "8l", 0, 0.3808, 0.3735]], "relaxed_in": "r²SCAN", "starting_structure": "a guess, made by putting other elements into a known structure and scaling its cell"}, "values": {"unscreened_plasma_energy_of_free_electrons_eV": 4.09, "least_unscreened_plasma_energy_over_polarisations_eV": 3.84, "polarisation_of_plasmon_and_onset": "along c", "lowest_plasmon_eV": 10.27, "interband_onset_eV": null, "reflectance_percent": {"450 nm": 45, "550 nm": 51, "633 nm": 58, "650 nm": 59}, "permittivity_at_633_nm": {"ε1": -5.4, "ε2": 13}, "interband_ε2": {"0.5 eV": 102, "0.75 eV": 67, "1 eV": 37, "1.25 eV": 24, "1.5 eV": 17, "2 eV": 12, "3 eV": 12, "5 eV": 7.0}, "plasmonic_quality_−ε1/ε2_at_633_nm": 0.43, "colour_CIELAB": {"L*": 77, "a*": 4, "b*": 6, "C*": 7}, "sunlight_absorbed_by_an_opaque_piece_percent": 37, "daylight_through_a_10_nm_film_percent": 35, "width_of_hyperbolic_range_eV": 0.0, "absorption_of_a_small_sphere_in_water_um2_per_um3": {"400 to 700 nm": 20, "700 to 1350 nm": 5.2}, "mean_interband_ε2_from_800_to_2500_nm": 45}, "ground_state": {"method": "r²SCAN", "program": "dft", "energy_above_hull_meV_per_atom": 177, "magnetic_order": "none"}, "notes_on_the_results": {"notes": ["The free electrons' plasma energy is 4.09 eV (3.9 along a, 3.8 along b and 4.5 along c). The plasmon is given for light polarised along c, where the crystal conducts best. With the transitions between bands, the lowest plasmon lies at 10.27 eV, where that polarisation's ε₁ rises through zero and ε₂, with the free electrons' part, is 1.8.", "For light polarised along c, the ε₂ of the transitions between bands is already over 1 at 0.3 eV, the lowest energy that is looked at, so no onset is given. A clear window, in which it stays under 1 just above the plasmon, is looked for only where the plasmon lies under 5 eV.", "At 633 nm, by axis, ε is −0.42 + 15i along a, −6.1 + 12i along b and −9.5 + 11i along c. Depending on the polarisation, it reflects 49% along a, 58% along b and 66% along c, a contrast of 17 points.", "The absorption of a small sphere of it in water has no strong, clear peak between 0.5 and 5 eV, but rises to 69 μm² per μm³ by 5 eV. The sphere's plasmon needs ε₁ near −3.5 and a small ε₂.", "From 2.35 eV to 3.41 eV, ε₁ is negative for one polarisation and positive for another, and that is the widest of several such stretches. But to count as hyperbolic it has to be larger in size than ε₂ in both, and no such range is 0.05 eV wide. Within that stretch it comes nearest at 2.99 eV, where ε is −1.7 + 12i along a, 3.0 + 12i along b and −2.8 + 11i along c.", "The remaining notes are on the crystal's structure and ground state.", "The crystal's relaxation moved far from the starting structure."]}, "run_times": {"this_property": ["r²SCAN single point with independent-particle optics (14 atoms, 240 k-points, 60-point k-mesh for the optics, 216 bands, k·p interpolation between the k-points): 3.0 min on 4 vCPUs (Intel Xeon)."]}}